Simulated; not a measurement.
{"formula": "ZnInON", "space_group": "Pmc2_1", "property": "Seebeck coefficient against doping and temperature", "of": {"carriers": "holes"}, "method": {"name": "Boltzmann equation at a constant relaxation time, on HSE06's bands with spin–orbit coupling", "program": "The DFT code and BoltzTraP2 26.3.1", "known_error": "In our tests on 16 doped crystals with gaps under 1 eV in r²SCAN, it missed 66 measured coefficients by 20 μV/K in the median, and nine in ten by under 70. Our tests had bands that were fitted to HSE06's levels at fewer k-points."}, "notes": ["Each mass is that of one parabolic band with as many holes and the same conductivity or Seebeck coefficient.", "While one sign of carrier conducts, the coefficient depends on how the relaxation time changes with energy, and not on its length. The second set of values has scattering in proportion to the density of states, which in doped crystals missed measurements by more, nearly always falling short, and sometimes had the wrong sign.", "Doping only moves the Fermi level in the static crystal's bands, which is crude at 10²¹ per cm³. Phonon drag and polarons are left out, and whether the crystal can be so doped or so heated isn't calculated.", "The remaining notes are on the crystal's structure and ground state.", "The gap of an oxide of Zn, Cd, In or tetravalent Sn in r²SCAN is often half the real one."], "caution": "Some of these results are doubtful; see the notes after them.", "structure": {"cell": {"a": 3.453, "b": 5.809, "c": 5.452}, "sites": [["Zn", "2a", 0, 0.1772, 0], ["In", "2b", 0.5, 0.332, 0.4863], ["O", "2a", 0, 0.1568, 0.619], ["N", "2b", 0.5, 0.3168, 0.0973]], "relaxed_in": "r²SCAN", "starting_structure": "a calculated one from the Open Quantum Materials Database"}, "values": {"net_doping_per_cm3": [1e+18, 1e+19, 1e+20, 1e+21], "seebeck_coefficient_microvolt_per_K": {"300 K": [618, 420, 225, 75], "600 K": [706, 508, 312, 139], "900 K": [720, 566, 370, 186]}, "seebeck_coefficient_with_scattering_by_density_of_states_microvolt_per_K": {"300 K": [584, 387, 194, 33], "600 K": [655, 458, 261, 83], "900 K": [-371, 470, 309, 126]}, "seebeck_coefficient_by_axis_microvolt_per_K": {"a": {"300 K": [616, 418, 222, 69], "600 K": [700, 502, 306, 134], "900 K": [742, 560, 364, 181]}, "b": {"300 K": [691, 496, 323, 151], "600 K": [814, 615, 416, 201], "900 K": [633, 633, 436, 229]}, "c": {"300 K": [623, 424, 229, 72], "600 K": [706, 508, 312, 135], "900 K": [618, 567, 372, 190]}}, "conductivity_over_relaxation_time_1e18_per_ohm_m_s": {"300 K": [0.03, 0.3, 2.9, 24], "600 K": [0.025, 0.25, 2.5, 22], "900 K": [0.023, 0.22, 2.2, 20]}, "conductivity_over_relaxation_time_by_axis_1e18_per_ohm_m_s": {"a": {"300 K": [0.079, 0.79, 7.7, 59], "600 K": [0.065, 0.65, 6.4, 54], "900 K": [0.056, 0.55, 5.5, 49]}, "b": {"300 K": [0.0017, 0.017, 0.17, 4.7], "600 K": [0.0036, 0.036, 0.37, 5.3], "900 K": [0.0054, 0.048, 0.48, 5.5]}, "c": {"300 K": [0.0086, 0.086, 0.85, 7.2], "600 K": [0.0075, 0.075, 0.74, 6.5], "900 K": [0.0073, 0.066, 0.65, 6.0]}}, "undoped_seebeck_coefficient_microvolt_per_K": {"600 K": -659, "900 K": -437}, "undoped_seebeck_coefficient_with_scattering_by_density_of_states_microvolt_per_K": {"600 K": -872, "900 K": -563}, "undoped_seebeck_coefficient_by_axis_microvolt_per_K": {"a": {"600 K": -312, "900 K": -200}, "b": {"600 K": -887, "900 K": -581}, "c": {"600 K": -848, "900 K": -570}}, "undoped_conductivity_over_relaxation_time_1e18_per_ohm_m_s": {"600 K": 0.00019, "900 K": 0.012}, "undoped_conductivity_over_relaxation_time_by_axis_1e18_per_ohm_m_s": {"a": {"600 K": 0.00021, "900 K": 0.013}, "b": {"600 K": 0.00017, "900 K": 0.011}, "c": {"600 K": 0.00018, "900 K": 0.011}}, "undoped_carriers_of_each_sign_per_cm3": {"600 K": 900000000000000.0, "900 K": 6.1e+16}, "fermi_level_below_the_valence_band_top_eV": {"300 K": [-0.12, -0.06, 0.0, 0.12], "600 K": [-0.3, -0.18, -0.06, 0.1], "900 K": [-0.51, -0.33, -0.15, 0.06]}, "conductivity_mass_in_electron_masses": {"300 K": [0.94, 0.95, 0.97, 1.2], "600 K": [1.1, 1.1, 1.1, 1.3], "900 K": [1.3, 1.3, 1.3, 1.4]}, "seebeck_mass_in_electron_masses": {"300 K": [2.6, 2.6, 2.6, 2.6], "600 K": [2.6, 2.6, 2.6, 2.7], "900 K": [2.7, 2.7, 2.7, 2.8]}, "highest_power_factor_over_relaxation_time_1e10_W_per_m_K2_s": {"300 K": 16, "600 K": 43, "900 K": 70}, "doping_at_that_power_factor_per_cm3": {"300 K": 2e+20, "600 K": 1e+21, "900 K": 1e+21}, "seebeck_coefficient_at_that_power_factor_microvolt_per_K": {"300 K": 166, "600 K": 139, "900 K": 186}, "gap_of_these_bands_eV": 1.1}, "ground_state": {"method": "r²SCAN", "program": "dft", "energy_above_hull_meV_per_atom": 51, "magnetic_order": "none"}, "notes_on_the_results": {"notes": ["HSE06's levels were calculated at every k-point. A rough fit to them, from r²SCAN's bands, served only to choose the first of those k-points.", "The bands have a gap of 1.10 eV, against a gap of 0.20 eV in r²SCAN with spin–orbit coupling.", "Within 0.3 eV of their top, the valence bands have maxima at a point near k = (0, 0.21, 0) (2 valleys, in one spin–orbit branch), at Γ (one valley, in one spin–orbit branch, 0.01 eV lower), at Γ (one valley, 0.17 eV lower), at the zone-boundary point k = (0, 0, 0.5) (one valley, 0.20 eV lower) and further off at other points. Here k is in the reciprocal axes of the conventional cell. Valleys with a barrier of under 15 meV between them count as one. Where the coupling parts the spins, a valley that is named for a point may lie beside it. Where two bands cross, the interpolation can make the crossing look like a valley.", "The sums count the calculated bands' states within 1.2 eV of the band edges, with BoltzTraP2's limit on the Fermi function's argument (fd._FD_XMAX) set to 60. For the second set, our script finds the mean squared velocity at each energy in bins of 0.005 meV, on up to eight randomly shifted k-meshes.", "BoltzTraP2 interpolated the bands from 391 k-points that symmetry leaves distinct, and misses further points near the edges by about 1 meV. As a check, the sums were repeated with those further points in the interpolation, with other random shifts. That changes the given tables of Seebeck coefficients and conductivities by 1% or less, with a coefficient's size taken as at least 86 μV/K and at most 500.", "The undoped crystal's own electrons and holes change the coefficient by 10 μV/K or more up to 10¹⁸ per cm³ at 900 K, and the second set's often at heavier doping and lower temperature too. Those values hang on the gap, and on giving electrons and holes the same relaxation time.", "The undoped values hang on the gap, and the coefficient above all on the assumption that electrons and holes have the same relaxation time. At 600 and 900 K they hold only for a perfect crystal, since a real one's defects can outnumber so few carriers. At 300 K so few carriers cross the gap that they aren't given.", "The values without an axis are for grains of all orientations side by side. It can conduct under 5% as well along b as it does at best, so the coefficient there is of little use, and a few carriers of the other sign can set it.", "The highest power factor is sought among the dopings of 10¹⁷ to 10²¹ per cm³ that give the coefficient the carriers' own sign, and leave the Fermi level within 0.5 eV of the gap. At 600 and 900 K it is still rising at one of those limits."]}, "run_times": {"this_property": ["r²SCAN+SOC single point with band energies, 7 runs (8 atoms, 168 k-points): from 6 s (bands at 16 k-points) to 36 s (bands at 101 k-points) on 16 vCPUs, summing to 93 s.", "r²SCAN+SOC single point with band energies (8 atoms, 168 k-points, bands at 4 k-points): 18 s on 4 vCPUs (Intel Xeon).", "Gaussian-process model of a hybrid's correction to the bands, 3 runs: 4 to 5 s each on 4 vCPUs (Intel Xeon), summing to 13 s.", "HSE06+SOC single point with band energies, 2 runs (8 atoms, 54 k-points, light settings): 49 s (bands at 22 k-points) and 54 s (bands at 18 k-points) on 16 vCPUs (AMD EPYC).", "HSE06+SOC single point with band energies, 4 runs (8 atoms, 54 k-points, light settings): from 83 s (bands at 14 k-points) to 11 min (bands at 199 k-points) on 16 vCPUs (Intel Xeon), summing to 23 min.", "BoltzTraP2, band interpolation and Boltzmann transport, 2 runs (8 atoms, 12 bands): 47 s (391 irreducible k-points) and 71 s (419 irreducible k-points) on 4 vCPUs (AMD EPYC).", "BoltzTraP2, band interpolation and search for valleys (8 atoms, 12 bands, 391 irreducible k-points): 46 s on 4 vCPUs (AMD EPYC).", "Together these used 7.1 vCPU-hours."]}}